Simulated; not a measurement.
{"formula": "Sc6PSe2S3", "space_group": "C2/m", "property": "relaxed structure and formation energy", "method": {"name": "r²SCAN", "program": "dft", "known_error": "On compounds other than oxides and halides in our tests, it missed measured formation enthalpies by 0.06 eV per atom and volumes by 1.6% on average. Its competing phases and elements may have used any of our builds. Put on one zero, their energies agreed within 0.13 meV per atom in nine of ten, but about one magnetic run in fifty ended in another state."}, "notes": ["A learned potential took the relaxation's first steps, and DFT finished it. No distortion of lower symmetry was looked for, except any that an order of spins or orbitals brings, so the crystal may be unstable against one.", "The hull is built from a list of measured and predicted phases of these elements, in the same method. Most of those were relaxed by a learned potential and then loosely by DFT, which in a few left the potential's cell as it was.", "In our tests the cohesive energies of 22 transition metals missed by 0.4 eV per atom on average, and a compound carries its elements' errors in proportion.", "The states at the Fermi level are averaged over about 0.1 eV.", "A label such as Sc1 counts that element's sites, in the structure's order.", "The formation energy is relative to hcp Sc (ferromagnetic in r²SCAN, unlike the real metal; the moments lower that metal by about 40 meV per Sc atom), black P (measured enthalpies usually start from red P or else from white P, which lies higher), trigonal Se and orthorhombic S₈.", "Our list of phases has no other structure of this formula, so none was compared."], "values": {"formation_energy_eV_per_atom": -1.976, "energy_above_hull_meV_per_atom": 27, "cohesive_energy_eV_per_atom": 5.43, "band_gap_eV": 0.0, "states_at_fermi_level_per_eV_per_atom": 0.39, "unenhanced_sommerfeld_coefficient_mJ_per_K2_per_mol_of_atoms": 0.91, "density_g_per_cm3": 4.09, "volume_Å3_per_atom": 18.79, "magnetic_order": "none", "dimensions_of_bonding": 3, "is_polar": false, "nearest_neighbours_Å": {"Sc–P": 2.57, "Sc–S": 2.57, "Sc–Se": 2.75}, "neighbours": {"Sc1": "1 P at 2.57 Å, 3 S (2 at 2.62 and 1 at 2.76 Å), 2 Se at 2.75 Å and 5 Sc (1 at 3.50, 2 at 3.51 and 2 at 3.62 Å) [ScPS₃Se₂ octahedron, angles 86 to 96°]", "Sc2": "3 S (2 at 2.57 and 1 at 2.70 Å), 1 P at 2.58 Å, 2 Se at 2.76 Å and 3 Sc (1 at 3.51, 1 at 3.53 and 1 at 3.62 Å) [ScS₃PSe₂ octahedron, angles 86 to 95°]", "P": "6 Sc (2 at 2.57 and 4 at 2.58 Å)", "Se": "6 Sc (2 at 2.75 and 4 at 2.76 Å)", "S1": "6 Sc (4 at 2.57 and 2 at 2.76 Å)", "S2": "6 Sc (2 at 2.57, 2 at 2.62 and 2 at 2.70 Å)"}, "lowest_mixture_of_other_formulas": [{"formula": "Sc2SeS", "space_group": "P6_3/mmc", "share_of_atoms": 0.556, "formation_energy_eV_per_atom": -2.017, "structure_is_by_analogy": true}, {"formula": "Sc3PS2", "space_group": "Immm", "share_of_atoms": 0.333, "formation_energy_eV_per_atom": -2.025, "structure_is_from": "Alexandria"}, {"formula": "Sc2PSe", "space_group": "P6_3/mmc", "share_of_atoms": 0.111, "formation_energy_eV_per_atom": -1.861, "structure_is_by_analogy": true}], "energy_above_that_mixture_meV_per_atom": 27}, "structure": {"cell": {"a": 6.524, "b": 11.3, "c": 6.49, "beta": 109.56}, "sites": [["Sc", "4i", 0.2237, 0, 0.7414], ["Sc", "8j", 0.2416, 0.156, 0.2599], ["P", "2a", 0, 0, 0], ["Se", "4g", 0, 0.334, 0], ["S", "2d", 0, 0.5, 0.5], ["S", "4h", 0, 0.1723, 0.5]], "relaxed_in": "r²SCAN", "before_relaxation": {"source": "a calculated one from the Alexandria database", "space_group": "C2/m", "cell": {"a": 6.522, "b": 11.326, "c": 6.507, "beta": 109.46}, "sites": [["Sc", "4i", 0.2242, 0, 0.7381], ["Sc", "8j", 0.2429, 0.1557, 0.2613], ["P", "2a", 0, 0, 0], ["Se", "4g", 0, 0.334, 0], ["S", "2d", 0, 0.5, 0.5], ["S", "4h", 0, 0.1727, 0.5]]}}, "notes_on_the_results": {"notes": ["Through its 1 P, 2 Se and 3 S, each Sc shares edges with 12 Sc, and corners with 6 Sc (Sc–P/S/Se–Sc 172 to 180°).", "No lower state came from starting with parallel spins."]}, "run_times": {"relaxation_and_ground_state": ["The learned potential PET-MAD, first guess at the structure, which DFT may not use (12 atoms): 14 s on 4 vCPUs (AMD EPYC).", "r²SCAN single point, 2 runs (12 atoms): 13 s (36 k-points, spin-polarised) and 15 s (160 k-points, light settings) on 4 vCPUs (AMD EPYC).", "r²SCAN single point, 3 runs (12 atoms): from 8 s (160 k-points, spin-polarised, light settings) to 13 s (448 k-points) on 16 vCPUs (AMD EPYC), summing to 30 s.", "r²SCAN relaxation (12 atoms, 192 k-points, 5 steps): 16 s on 16 vCPUs (AMD EPYC).", "r²SCAN single point with band energies (12 atoms, 6×6×6 k-mesh, bands at 282 k-points): 19 s on 16 vCPUs (AMD EPYC).", "Together these used 20 vCPU-minutes."]}}